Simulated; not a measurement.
{"formula": "Tl2InGaTe4", "space_group": "I-42m", "property": "effective masses", "method": {"name": "r²SCAN+rVV10 without spin–orbit coupling or phonons, as the bare bands' conductivity masses, averaged over each edge's carriers at 300 K", "program": "The DFT code and BoltzTraP2 26.3.1", "known_error": "In our tests against HSE06 with spin–orbit coupling, r²SCAN's mean masses were 8% off for the electrons of 12 semiconductors and 13% off for the holes of nine, which were mostly too light."}, "notes": ["A carrier's mass is the harmonic mean over directions.", "The distance to the next band is the least at one k-point, among the states within 0.1 eV of the edge.", "Spin–orbit coupling on its heavy atoms can change the masses markedly.", "Coordinates of k are in the reciprocal axes of the conventional cell.", "The remaining notes are on the crystal's structure and ground state.", "Without spin–orbit coupling, a narrow gap in r²SCAN+rVV10 of a compound of Sb, Te, Hg or Tl can be too wide as well as too narrow."], "values": {"electron_mass_mₑ": 0.19, "electron_masses_by_direction_mₑ": {"in the ab plane": 0.22, "along c": 0.15}, "electron_density_of_states_mass_mₑ": 0.46, "effective_density_of_conduction_states_at_300_K_per_cm3": 7.8e+18, "conduction_bottom_at": "near k = (0.5, 0.5, 0.26)", "distance_to_the_next_conduction_band_eV": 1.28, "hole_mass_mₑ": 0.44, "hole_masses_by_direction_mₑ": {"in the ab plane": 0.32, "along c": 2.1}, "hole_density_of_states_mass_mₑ": 0.6, "effective_density_of_valence_states_at_300_K_per_cm3": 1.2e+19, "valence_top_at": "zone-boundary point k = (1, 0, 0)", "distance_to_the_next_valence_band_eV": 0.5}, "structure": {"cell": {"a": 8.494, "c": 7.043}, "sites": [["Tl", "4c", 0, 0.5, 0], ["In", "2a", 0, 0, 0], ["Ga", "2b", 0, 0, 0.5], ["Te", "8i", 0.1743, 0.1743, 0.2669]], "relaxed_in": "r²SCAN+rVV10", "starting_structure": "a calculated one from the Open Quantum Materials Database"}, "ground_state": {"method": "r²SCAN+rVV10", "program": "dft", "energy_above_hull_meV_per_atom": 3, "magnetic_order": "none"}, "run_times": {"this_property": ["r²SCAN+rVV10 single point with band energies (8 atoms, 5×5×5 k-mesh, bands at 27 k-points): 14 s on 4 vCPUs (AMD EPYC).", "r²SCAN+rVV10 single point with band energies, 5 runs (8 atoms, 5×5×5 k-mesh): from 12 s (bands at 123 k-points) to 21 s (bands at 320 k-points) on 16 vCPUs (AMD EPYC), summing to 77 s.", "BoltzTraP2, band interpolation and Boltzmann transport (8 atoms, 2 bands, 616 irreducible k-points): 12 s on 4 vCPUs (AMD EPYC).", "Together these used 22 vCPU-minutes."]}}